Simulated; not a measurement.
{"formula": "Cs2GeCl6", "space_group": "Fm-3m", "property": "point defect", "of": {"defect": "Al on Ge's site"}, "method": {"name": "r²SCAN+rVV10 supercell at one k-point, searched from several starting structures in PBEsol, corrected for its size, and set against HSE06's band edges", "program": "VASP 6.6.1, with our DFT code for the band edges and the permittivity, and pydefect 0.10.1 for the correction", "known_error": "Twenty-four acceptors' levels were 0.26 eV from measured ones on average, and mostly too deep, and localised holes were up to 0.8 eV too deep; formation energies were 0.5 eV off for Schottky and Frenkel pairs, nearly all in halides, and a like calculation of neutral oxygen vacancies was 0.8 eV off."}, "notes": ["Charges from +1 to −1 were calculated, in a supercell of 54 atoms whose images lie 12.4 Å apart. There, at one mean-value k-point, away from Γ, VASP relaxed twelve defect structures with PBEsol, and then, with r²SCAN+rVV10, the best at each charge that the defect held. A relaxation stops, often at its first step in the second functional, once it is predicted to gain under 4 meV more in the first or 8 meV in the second, and that gain is counted. One that runs out of steps may have up to 50 meV left. The size correction (after Kumagai and Oba) uses a static permittivity of 5.0.", "This Al has no valence electron left to give once the defect's charge is −1, so at +1 the further holes are on the host's atoms. Only the nearest neighbours are listed, so longer bonds may be left out. HSE06 often makes so wide a gap too narrow, by a few tenths of an eV or, in the widest, by over 2 eV, so levels may lie further from one edge or both than is given, and one just inside the true gap may be missed. The edges' error also passes into the formation energies of charged states, and of those with a shallow or localised carrier.", "The remaining notes are on the crystal's structure and ground state.", "The gap of a halide in r²SCAN+rVV10 is typically 25 to 35% too narrow, by our tests."], "caution": "Some of these results are doubtful; see the notes after them.", "structure": {"cell": {"a": 10.147}, "sites": [["Cs", "8c", 0.25, 0.25, 0.25], ["Ge", "4a", 0, 0, 0], ["Cl", "24e", 0.2281, 0, 0]], "relaxed_in": "r²SCAN+rVV10", "starting_structure": "a measured one from the Crystallography Open Database"}, "values": {"host_band_gap_eV": 3.46, "stable_charges": [1, 0, -1], "transition_levels": [{"charges": "+1/0", "above_valence_band_eV": null, "below_conduction_band_eV": null}, {"charges": "0/-1", "above_valence_band_eV": 2.02, "below_conduction_band_eV": 1.44, "kind": "hole localised at the defect"}], "formation_energy_with_fermi_level_at_valence_band_top_eV": {"+1": 0.82, "0": 0.88, "-1": 2.9}, "formation_energy_with_fermi_level_in_mid_gap_eV": 0.88, "growth_for_these_energies": {"favours_the_defect": "most", "chemical_potentials_from_elements_at_0_K_eV": {"Al": -4.58, "Ge": -1.53}, "in_equilibrium_with": ["Cl₂ gas at 1000 K and 1 bar", "solid CsCl from the Materials Project", "solid CsAlCl₄ from the Materials Project"]}, "unpaired_electrons": {"+1": 0, "0": 1, "-1": 0}, "capture_of_a_carrier": {"charge_before": 0, "captures": "electron", "zero_phonon_line_eV": 1.44, "relaxation_energy_eV": 1.21, "mean_phonon_energy_meV": 31, "huang_rhys_factor": 39.2, "classical_barrier_to_nonradiative_capture_eV": 0.01, "emission_peak_if_radiative_eV": null, "emission_width_at_300_K_eV": null}}, "ground_state": {"method": "r²SCAN+rVV10", "program": "our DFT code", "energy_above_hull_meV_per_atom": 0, "magnetic_order": "none"}, "notes_on_the_results": {"notes": ["Aligned by the mean electrostatic potential, HSE06's valence-band top lies 0.61 eV below r²SCAN+rVV10's, and its conduction-band bottom 0.34 eV above r²SCAN+rVV10's, whose gap is 2.52 eV with the supercell's settings. Unless it is said below, a deep level stays put while those edges move, so its depth changes by that edge's shift.", "The level (+1/0) isn't settled, since if the localised hole comes out too deep, it comes out too near the valence band. The crossing (+1/−1) doesn't depend on that, and lies 1.04 eV above the valence-band top. At the level (0/−1) the hole is localised on a pair of Cl that were 3.32 Å apart. Its energy is taken from the orbital that it empties, in the distorted cell with that orbital filled, since r²SCAN would spread it out, and moves with the valence-band top from r²SCAN to HSE06.", "At a charge of −1, it has 6 Cl at 2.35 Å, where Ge had 6 Cl at 2.32 Å. At a charge of +1, it has 4 Cl at 2.14 to 2.16 Å, where Ge had 6 Cl at 2.32 Å (of which 2 Cl are now 3.52 Å away), and lies 1.0 Å off the site, and 2 Cl atoms have moved 1.0 to 1.1 Å off their sites, and two Cl have formed a bond of 1.99 Å. At a charge of 0 the defect has the localised hole. It is shared by two Cl, which close from 3.32 to 2.72 Å and hold 50% and 48% of its orbital.", "At a charge of 0 the defect can capture an electron from the conduction-band bottom, which frees 1.44 eV. The atoms then move, by 5.1 amu^½ Å in mass-weighted distance, and give 1.21 eV to phonons, so the emission peaks at 0.23 eV. Of that relaxation, 0.22 eV is the correction for the cell's size, mostly for the ions' polarisation beyond it. The motion and its forces are only those within the cell. By the forces that set off that motion, the phonons' mean energy is 31 meV, and so the Huang–Rhys factor is 39. That makes the band 0.46 eV wide at half its height in the cold, and 0.62 eV at 300 K. The two states' parabolas cross 0.01 eV up, which is the classical barrier to capture without light. Any error in HSE06's gap passes into these energies. Stiff modes rule the phonons' mean energy, so the Huang–Rhys factor is a lower bound. By these energies so much of what the capture frees goes to phonons that it would hardly give light, so its peak and width are only for information. The electron is taken from its band's edge, though by this method it first traps itself in this crystal, by 0.39 eV, which would lower the zero-phonon line by as much. In our tests in GaN, this method's emission peaks were 0.15 to 0.9 eV too low.", "By this method a hole also traps itself in the perfect crystal, by 0.66 eV, so no more than the rest of its depth binds it to the defect.", "These numbers aren't settled, and are only for information. Counted from the valence-band top, the runs put the level (+1/0) at 0.06 eV.", "Cl₂ is taken as no richer than at 1000 K and 1 bar, and all else is at 0 K. With the Fermi level less than 0.57 eV below the conduction-band bottom its energy is below zero, so it would form until it had pushed the Fermi level back."]}, "run_times": {"this_property": ["Our DFT code, r²SCAN single point, 2 runs (9 atoms): 6 s (4×4×4 k-mesh) and 7 s (6×6×6 k-mesh) on 4 vCPUs (AMD EPYC).", "Our DFT code, r²SCAN single point with band energies, 2 runs (9 atoms, 4×4×4 k-mesh): 6 s (bands at 20 k-points) and 6 s (bands at 2 k-points) on 4 vCPUs (AMD EPYC).", "Our DFT code, HSE06 single point (9 atoms, 4×4×4 k-mesh): 11 s on 16 vCPUs (AMD EPYC).", "Our DFT code, r²SCAN single point with band energies (9 atoms, 4×4×4 k-mesh, bands at 4 k-points): 7 s on 4 vCPUs (Intel Xeon).", "Our DFT code, r²SCAN DFPT Γ-point phonons, permittivity and Born charges with their ground state (9 atoms, 4×4×4 k-mesh, further k-points of its own for the field's response): 11 s on 16 vCPUs (AMD EPYC).", "pydefect, finite-size charge corrections, 16 runs: 2 to 3 s each on 4 vCPUs, summing to 34 s.", "Its runs, timed or not, include those on the perfect crystal, and any on an element, but not those behind its hull of competing phases."]}}